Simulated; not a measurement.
{"material": "amorphous Ge₂₄As₂₀Te₅₆", "family": "selector and phase-change alloys", "design": {"base": "Te", "second": "Ge", "second_percent": 24, "third": "As", "third_percent": 20, "fourth": null, "fourth_percent": 0}, "nominal_atomic_percent": {"As": 20.0, "Ge": 24.0, "Te": 56.0}, "method": "One cell of this glass, which learned potentials quenched from the melt and DFT then relaxed. One cell's values scatter about the glass's. The melts were cooled under a load, which was chosen to bring six trial glasses near their measured densities. So fast a quench leaves more disorder than a real glass has, and the composition may really crystallise or unmix. VASP then calculated the cells in r²SCAN+rVV10 at one k-point, without spin. A learned potential proposes how the ions follow a strain or a field, and directions in which it slides are pinned. That can leave one cell's modulus a fifth too high. The moduli are Voigt's averages, an upper bound. Neighbours are counted within 0.4 Å of the sum of their covalent radii but not across four-membered rings, and their means are over the atoms. The mean bond length averages each kind of bond's median. The formation energy is from the elements' crystals and molecules, with no correction. The electrons' responses are plain r²SCAN's. The spectrum is of independent electrons on a finer mesh, with the empty bands raised by HSE06's shift. Tauc's line is fitted where α is 100,000 to 400,000 per cm. The index is at 1550 nm, from that spectrum alone. The index leaves out the defects' absorption, below the Tauc gap or under 0.25 eV in r²SCAN. A nearly gapless cell's index can be a fifth from the others'.", "check_against_measurements": {"summary": "Against measurements on chalcogenide films and glasses, this method's mean error, and its root-mean-square error in a change, were: density 3% low and 4% (32 cases, and 1 with no value); Young's modulus 14% low and 20% (32 cases); index 7% high and 11% (18 cases); dielectric constant κ 4% high and 24% (8 cases, and 2 with no value); Tauc gap 22% low and 29% (27 cases). Over amorphous materials of all sorts, they were 1% high and 2% for 50 bond lengths, and 1% high and 13% for 53 coordination numbers. Between like materials the Tauc gap did no better than predicting no change. There were too few cases to judge dielectric constant κ. No formation energy or thermal conductivity was compared.", "properties": {"density": {"bar": "met", "least_change_taken_as_resolved": "10%"}, "Young's modulus": {"bar": "missed, with an error in a change of 20%, against a bar of 13% and 44% for predicting no change", "least_change_taken_as_resolved": "22%"}, "refractive index": {"bar": "missed, with an error in a change of 11%, against a bar of 3.5% and 22% for predicting no change", "least_change_taken_as_resolved": "13%"}, "mean bond length": {"bar": "missed, with an error in a change of 2.7% among films, against a bar of 2% and 22% for predicting no change", "least_change_taken_as_resolved": "4%"}, "mean coordination number": {"bar": "missed, with an error in a change of 13% (15% among films), against a bar of 10% and 69% for predicting no change", "least_change_taken_as_resolved": "17%"}}, "failed": {"Tauc gap, between like materials": "an error in a change of 29%, against a bar of 9% and 24% for predicting no change"}}, "atoms_in_the_cell": {"As": 20, "Ge": 24, "Te": 56}, "density_g_per_cm3": 5.223, "youngs_modulus_gpa": 19.104, "mean_coordination": 2.74, "mean_bond_length_angstrom": 2.619, "formation_energy_ev_per_atom": 0.06, "static_dielectric_constant": 18.341, "refractive_index": 3.953, "tauc_gap_ev": 0.685, "bulk_modulus_gpa": 16.195, "shear_modulus_gpa": 7.329, "electronic_dielectric_constant": 12.939, "hse06_gap_between_levels_at_gamma_ev": 0.917, "failures": [], "structure_from_the_learned_potential": {"cubic_cell_side_angstrom": 14.828, "positions_angstrom": {"As": [[11.702, 5.535, 3.639], [2.445, 4.815, 0.794], [8.233, 5.854, 4.195], [13.497, 4.021, 10.574], [9.813, 6.419, 2.331], [14.185, 14.442, 4.525], [4.457, 10.309, 5.352], [5.173, 0.771, 11.367], [11.523, 14.649, 1.908], [11.295, 7.58, 4.951], [2.295, 3.382, 11.707], [8.596, 12.661, 0.525], [9.676, 6.224, 6.203], [5.917, 2.528, 13.066], [8.031, 9.757, 2.897], [1.198, 4.216, 2.855], [12.126, 9.123, 14.314], [7.521, 6.08, 10.374], [3.705, 12.226, 6.7], [13.727, 13.599, 2.255]], "Ge": [[8.309, 10.835, 13.745], [8.99, 4.443, 1.058], [10.027, 5.914, 10.222], [9.369, 13.642, 7.94], [2.042, 6.342, 9.028], [9.063, 8.262, 7.478], [6.161, 3.078, 2.072], [14.326, 2.599, 2.178], [6.525, 1.192, 7.528], [2.709, 10.576, 3.635], [9.847, 3.88, 13.582], [13.79, 10.688, 13.313], [7.689, 12.779, 5.963], [3.784, 4.349, 6.626], [1.526, 9.744, 10.306], [6.114, 13.708, 12.715], [6.588, 4.738, 8.46], [3.02, 2.647, 3.449], [3.864, 14.077, 5.057], [13.03, 13.883, 8.919], [11.043, 12.731, 0.489], [3.286, 11.081, 13.142], [12.075, 13.533, 5.445], [14.799, 7.843, 4.393]], "Te": [[6.223, 0.405, 4.923], [11.108, 8.023, 9.09], [4.592, 2.907, 8.695], [2.804, 0.918, 12.504], [6.533, 5.187, 0.549], [2.762, 11.988, 10.778], [14.776, 2.464, 8.848], [10.103, 14.151, 11.69], [12.332, 11.211, 6.641], [10.804, 6.128, 12.713], [13.596, 6.791, 2.255], [4.981, 4.235, 4.192], [4.203, 1.44, 1.421], [11.721, 2.061, 13.687], [8.012, 0.05, 14.114], [7.17, 9.04, 0.436], [1.862, 8.856, 7.916], [8.196, 0.266, 9.776], [4.475, 8.775, 12.814], [4.545, 12.835, 14.592], [11.551, 10.446, 1.651], [4.542, 4.624, 12.213], [8.152, 3.286, 6.979], [10.073, 13.512, 3.808], [5.109, 6.519, 7.266], [6.13, 11.51, 3.592], [1.173, 10.897, 14.718], [2.317, 1.279, 5.603], [12.747, 13.091, 13.354], [14.198, 0.474, 10.723], [0.179, 10.402, 4.013], [3.612, 8.456, 2.195], [13.111, 2.011, 4.397], [9.372, 10.378, 6.003], [11.454, 0.528, 7.277], [6.682, 7.947, 4.202], [0.209, 0.525, 0.822], [10.371, 9.867, 12.485], [14.762, 12.523, 7.605], [0.735, 4.066, 13.753], [2.063, 7.728, 11.924], [11.015, 12.334, 9.715], [12.56, 3.934, 0.768], [7.121, 8.436, 9.218], [14.296, 6.451, 10.066], [8.619, 2.273, 2.476], [8.142, 3.095, 11.748], [13.83, 10.232, 10.755], [2.75, 13.094, 2.875], [13.372, 7.398, 6.548], [1.221, 5.006, 6.654], [5.915, 12.405, 8.006], [2.424, 6.952, 4.63], [11.166, 3.775, 9.261], [1.624, 7.355, 0.608], [7.019, 11.538, 11.578]]}}, "structure_relaxed_by_dft": {"cubic_cell_side_angstrom": 14.892, "positions_angstrom": {"As": [[11.69, 5.679, 3.63], [2.505, 4.827, 0.766], [8.253, 5.909, 4.124], [13.403, 4.1, 10.804], [9.83, 6.548, 2.269], [14.225, 14.569, 4.59], [4.457, 10.395, 5.371], [5.257, 0.753, 11.379], [11.594, 14.752, 1.924], [11.252, 7.755, 4.913], [2.406, 3.4, 11.694], [8.627, 12.741, 0.595], [9.692, 6.331, 6.154], [6.034, 2.552, 13.028], [8.029, 9.831, 3.023], [1.294, 4.194, 2.854], [12.166, 9.136, 14.439], [7.538, 6.042, 10.451], [3.64, 12.301, 6.696], [13.781, 13.648, 2.324]], "Ge": [[8.318, 10.881, 13.907], [9.099, 4.514, 1.009], [10.032, 5.943, 10.245], [9.472, 13.65, 7.933], [2.033, 6.352, 9.176], [8.996, 8.324, 7.501], [6.204, 3.156, 1.982], [14.425, 2.623, 2.185], [6.713, 1.191, 7.508], [2.73, 10.55, 3.603], [9.95, 3.875, 13.629], [13.833, 10.705, 13.384], [7.59, 12.957, 5.865], [3.708, 4.129, 6.545], [1.523, 9.821, 10.326], [6.191, 13.783, 12.794], [6.596, 4.713, 8.484], [3.15, 2.623, 3.392], [3.774, 14.134, 5.013], [13.158, 13.885, 8.973], [11.088, 12.811, 0.53], [3.31, 11.151, 13.219], [12.089, 13.667, 5.5], [14.838, 7.819, 4.45]], "Te": [[6.158, 0.379, 4.876], [11.081, 8.046, 9.072], [4.693, 2.735, 8.653], [2.902, 0.966, 12.568], [6.642, 5.2, 0.396], [2.714, 12.084, 10.873], [14.786, 2.55, 9.135], [10.231, 14.192, 11.669], [12.356, 11.286, 6.604], [10.869, 6.141, 12.722], [13.669, 6.833, 2.264], [5.137, 4.185, 4.176], [4.303, 1.468, 1.312], [11.84, 2.07, 13.812], [8.101, 0.041, 14.191], [7.128, 9.151, 0.562], [1.824, 8.844, 7.978], [8.153, 0.086, 9.83], [4.478, 8.851, 12.776], [4.52, 12.974, 14.633], [11.584, 10.493, 1.668], [4.676, 4.637, 12.118], [8.281, 3.346, 7.034], [10.11, 13.641, 3.825], [5.017, 6.403, 7.287], [6.154, 11.642, 3.702], [1.173, 10.875, 14.78], [2.259, 1.312, 5.542], [12.775, 13.111, 13.448], [14.604, 0.288, 10.702], [0.227, 10.388, 4.078], [3.641, 8.359, 2.314], [13.128, 2.064, 4.383], [9.257, 10.541, 6.166], [11.6, 0.565, 7.419], [6.675, 7.996, 4.316], [0.216, 0.498, 0.885], [10.364, 9.868, 12.64], [14.8, 12.476, 7.545], [0.833, 4.086, 13.756], [1.985, 7.897, 12.053], [11.081, 12.344, 9.742], [12.763, 4.052, 0.696], [7.095, 8.378, 9.323], [14.296, 6.474, 10.159], [8.682, 2.344, 2.419], [8.317, 2.988, 11.759], [13.877, 10.29, 10.803], [2.674, 13.087, 2.848], [13.295, 7.479, 6.565], [1.153, 5.038, 6.861], [5.85, 12.655, 7.98], [2.346, 6.847, 4.802], [11.185, 3.799, 9.317], [1.688, 7.373, 0.586], [7.074, 11.558, 11.702]]}}, "run_times": ["melt and quench on a learned NEP in LAMMPS, and an anneal on PET-MAD-S 1.6, 6 runs (100 atoms): 844 to 1,467 s each on 4 vCPUs (AMD EPYC, Intel Xeon).", "r²SCAN+rVV10 relaxation in VASP, 6 runs (100 atoms): 432 to 2,055 s each on 16 vCPUs (AMD EPYC, Intel Xeon).", "r²SCAN response to a field in VASP, 4 runs (100 atoms): 2,356 to 4,354 s each on 16 vCPUs (AMD EPYC, Intel Xeon).", "r²SCAN+rVV10 force constants in VASP, 4 runs (100 atoms): 499 to 573 s each on 16 vCPUs (AMD EPYC).", "r²SCAN+rVV10 elastic constants in VASP, 6 runs (100 atoms): 630 to 1,371 s each on 16 vCPUs (AMD EPYC).", "HSE06 levels in VASP, 4 runs (100 atoms): 194 to 281 s each on 16 vCPUs (AMD EPYC).", "r²SCAN optical spectrum in VASP, 4 runs (100 atoms): 412 to 1,567 s each on 16 vCPUs (AMD EPYC)."]}